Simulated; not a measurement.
{"formula": "Hf2TiInB", "space_group": "P4/mmm", "property": "orbital make-up of the electronic states", "method": {"name": "r²SCAN, with Löwdin's projections of the states", "program": "our DFT code", "known_error": "In our tests on 61 crystals, our DFT code and VASP agreed within 0.05 eV on a centre and 1 point on a share nine times in ten, but another choice of orbitals often changes a share by 10 to 60% of itself, and typically moves a centre by 0.1 eV, or by 0.3 for an early metal's d and 0.7 for a metal's p."}, "notes": ["Our DFT code projects the states on free atoms' orbitals, made orthogonal by Löwdin's method, and our own script averages over energy, so counts and shares are approximate.", "A shell's centre is the mean energy of the middle 80% of its filled states, over all its element's atoms, and its marks are the means around their 10% and 90% points. Its count includes its share of the bonds, so a formally empty shell has one too.", "Energies are from the Fermi level, and states are counted down to −17 eV. A shell may have gaps between its marks, so its centre is a mean and needn't be a level. Weight in a distant band can pull a mark far out, and the centre too.", "Densities of states are of both spins, and are converged to about 5%, except beside narrow peaks and in dips. Those at the Fermi level are averaged over about 0.1 eV, so beside a steep edge they take in its tail.", "The rest of the states lies in shells that aren't named, such as most elements' outer s, or in no orbital, as between the atoms. Most metals' empty p shells aren't projected on, so their neighbours' counts and shares take in part of that weight.", "These states are calculated without spin–orbit coupling, which would split Hf 5d and In 5p."], "caution": "The crystal's structure or ground state is in some doubt; see the notes after the results.", "values": {"filled_shells": {"Hf 5d": {"electrons_per_atom": 3.0, "centre_eV": -2.36, "lower_mark_eV": -6.0, "upper_mark_eV": -0.6}, "Ti 3d": {"electrons_per_atom": 2.7, "centre_eV": -1.69, "lower_mark_eV": -4.6, "upper_mark_eV": -0.3}, "In 5s": {"electrons_per_atom": 1.1, "centre_eV": -6.24, "lower_mark_eV": -7.3, "upper_mark_eV": -4.2}, "In 5p": {"electrons_per_atom": 2.6, "centre_eV": -2.31, "lower_mark_eV": -4.9, "upper_mark_eV": -1.4}, "B 2p": {"electrons_per_atom": 2.7, "centre_eV": -2.67, "lower_mark_eV": -4.8, "upper_mark_eV": -1.2}}, "states_at_the_fermi_level_per_eV_per_atom": 0.15, "mean_states_per_eV_per_atom_in_ranges_from_the_fermi_level": {"−1.5 to 0 eV": 0.5, "−0.3 to 0 eV": 0.37, "0 to 0.3 eV": 0.45, "0 to 1.5 eV": 0.74}, "shares_at_the_fermi_level_percent": {"Ti 3d": 47, "Hf 5d": 45, "B 2p": 3, "In 5p": 1, "the rest": 4}, "states_at_the_fermi_level_per_eV_per_atom_of_its_element": {"Hf 5d": 0.17, "Ti 3d": 0.35, "In 5s": 0.0, "In 5p": 0.009, "B 2p": 0.023}}, "structure": {"cell": {"a": 4.577, "c": 4.364}, "sites": [["Hf", "2e", 0, 0.5, 0.5], ["Ti", "1a", 0, 0, 0], ["In", "1c", 0.5, 0.5, 0], ["B", "1b", 0, 0, 0.5]], "relaxed_in": "r²SCAN", "starting_structure": "a calculated one from the Alexandria database"}, "ground_state": {"method": "r²SCAN", "program": "our DFT code", "energy_above_hull_meV_per_atom": 33, "magnetic_order": "antiferromagnetic"}, "notes_on_the_results": {"notes": ["Within 1.5 eV of the Fermi level the density of states, per eV and atom and averaged over about 0.1 eV, is highest (1.56) at the lower end of that range. Within 1.5 eV of the Fermi level it is lowest (0.15) at the Fermi level.", "The remaining notes are on the crystal's structure and ground state.", "Only some starts reach its moments, and DFT often gives such a metal moments that the real one lacks, so this one's may not be real."]}, "run_times": {"this_property": ["Our DFT code, r²SCAN single point with density of states (10 atoms, 8×8×8 k-mesh, 14×14×14 k-mesh for the density of states, spin-polarised): 50 s on 16 vCPUs (AMD EPYC)."]}}